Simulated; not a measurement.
{"formula": "Sr2YIn3", "space_group": "Cmmm", "property": "Bader charges", "method": {"name": "r²SCAN, with Bader's analysis of the density", "program": "our DFT code", "known_error": "In our tests on over 100 crystals, our DFT code's and VASP's mean charges of an element differed by 0.01 e in the median, and by about 0.3 e at most, in perchlorates, where our DFT code's match a calculation with all the electrons."}, "notes": ["Sites are numbered by element in the order of the structure's list, and are given only where an element's atoms differ by 0.05 e or more.", "A Bader charge is not an oxidation state: in a salt it's usually smaller, and in an alloy it also counts how the atoms share the space.", "Our own script averages the atoms' charges, and gives any maximum of the density on a bond between two like atoms of a non-metal or metalloid to those atoms.", "Electrons between the atoms, as in an electride, count as an atom's unless the density has a maximum there."], "structure": {"cell": {"a": 5.598, "b": 16.813, "c": 7.864}, "sites": [["Sr", "2a", 0, 0, 0], ["Sr", "2d", 0, 0, 0.5], ["Sr", "4i", 0, 0.3368, 0], ["Y", "4j", 0, 0.3353, 0.5], ["In", "4l", 0, 0.5, 0.2711], ["In", "8n", 0, 0.1728, 0.2732]], "relaxed_in": "r²SCAN", "starting_structure": "a calculated one from the Alexandria database"}, "values": {"mean_charges_e": {"Sr": 1.27, "Y": 1.47, "In": -1.34}, "charges_of_unlike_sites_e": {"In1": -1.4, "In2": -1.3}, "mean_basin_volumes_Å3": {"Sr": 21.3, "Y": 19.6, "In": 40.9}}, "ground_state": {"method": "r²SCAN", "program": "our DFT code", "energy_above_hull_meV_per_atom": 33, "magnetic_order": "none"}, "run_times": {"this_property": ["Our DFT code, r²SCAN single point with Bader charges (12 atoms, 300 k-points): 14 s on 16 vCPUs (AMD EPYC)."]}}